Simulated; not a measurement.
{"material": "A free film of polar orthorhombic (Pca2₁) HfO2 with (010) faces, 6 layers of cations thick, at its crystal's own lattice, with 2 × (H2O taken up) on each face of the cell", "series": ["A free film of polar orthorhombic (Pca2₁) HfO2 with (010) faces, 6 layers of cations thick, at its crystal's own lattice, with both faces ended alike. What changes is the ending.", "A free film of HfO2 with faces that come from the fluorite cube's {100}, 6 layers of cations thick, at its crystal's own lattice, with 2 × (H2O taken up) on each face of the cell. What changes is the phase and its face.", "A free film of polar orthorhombic (Pca2₁) HfO2 with (010) faces, 6 layers of cations thick, at its crystal's own lattice, with n × (H2O taken up) on each face of the cell. What changes is the number n.", "A free film of a compound in the phase polar orthorhombic (Pca2₁) with (010) faces, 6 layers of cations thick, at its crystal's own lattice, with 2 × (H2O taken up) on each face of the cell. What changes is the compound.", "A free film of polar orthorhombic (Pca2₁) HfO2 with (010) faces, at its crystal's own lattice, with 2 × (H2O taken up) on each face of the cell. What changes is the thickness."], "method": "Plane-wave PAW DFT in VASP 6.6.1, with static nuclei and a 600 eV cutoff, on a neutral periodic film of Hf12O28H8 with 14 Å of vacuum and a dipole correction. It was cut from the crystal's r²SCAN+rVV10 structure (indexed on a cell of 5.225, 5.015 and 5.038 Å at 90.0°, 90.0° and 90.0°), with a face of 5.038 × 5.225 Å at 90.0°. Energies are on a 2×2 k-mesh that is shifted off Γ. Levels are on a 2×2 one with Γ, which can miss a band's edge, and so are HSE06's energies, as differences from r²SCAN+rVV10's. One-shot HSE06 is HSE06's energy and levels on r²SCAN+rVV10's orbitals, without self-consistency. There is no vibrational energy, substrate or electrode. The learned potential PET-MAD, with an electrostatic term of ours, relaxed 740 arrangements of a face on 2 cuts of the crystal, with the inside held, and then 64 whole films. It also relaxed 7 starts made from the forms that like films take at another thickness or strain, in a smaller cell or in a like compound. With steps from PET-MAD, r²SCAN+rVV10 relaxed 7 structures, and this is the lowest that keeps the phase. The others ended +0.07, +0.11, +0.12, +0.21, +0.28 and +0.31 eV from it. No larger cell was searched, and no other phase unless this film or a like one fell into it. Every atom was free, with no symmetry. The other functionals' values are single points on that structure and on its crystal's. By our own marks, a film keeps its phase if at most a twentieth of its middle layers' bonds break, as few are new, and as vectors they lie within 0.35 Å of the crystal's on average. A bond that moves by over 1.2 Å counts as broken.", "known_errors": ["r²SCAN+rVV10's adsorption energies of water, with no vibrations, against 10 heats measured on oxides' powders: 39% off on average (our mark is 25%), and 10 are too large in size; the changes between them are 59% off (mark 50%), and 26 of 33 go the right way. This missed our marks.", "r²SCAN+rVV10's adsorption energies of water and ammonia, with no vibrations, against 6 from thermal desorption off single faces of TiO2 and MgO: 24% off on average (our mark is 25%), and 5 are too large in size; the changes between them are 40% off (mark 50%), and 6 of 6 go the right way. This met our marks.", "r²SCAN+rVV10's surface energies with water, against 7 measured on powders: 62% off on average (our mark is 25%), and 0 are too large in size; the changes between them are 92% off (mark 50%), and 13 of 17 go the right way. This missed our marks.", "The crystals' ionisation energies in HSE06, one-shot or self-consistent, against 9 from photoemission on oxides and GaN: 7% off on average (our mark is 10%), and 3 are too large in size; the changes between them are 71% off (mark 50%), and 24 of 27 go the right way. This missed our marks.", "A search with twice the effort, from another seed, found a lower form, by over 0.02 J/m², in 3 of 34 films with an ending or moved ions that keep their phase. The largest gain was 0.09 J/m², or 8% of their mean surface energy.", "The records give the forms so found, but a film with no such start may have missed as much.", "With hydrogen on the faces, the levels depend on which of several nearly tied arrangements is lowest. In 33 of our first 94 watered films with several forms, those within 0.1 eV of each other differed by over 0.5 eV in the vacuum's step, and by up to 1.9 eV, or 30% of an ionisation energy.", "In PBEsol, Quantum ESPRESSO's energies for each area differ from VASP's by 1.1% on average, in 82 of our bare films.", "On average over the 348 of our bare HfO2 films that had both, one-shot HSE06 differs from self-consistent HSE06 by 0.3% in the energy for each area, +0.05 eV (+0.6%) in the ionisation energy and +0.13 eV (+2.5%) in the gap.", "Another code, our DFT code, with its own PAW files, puts the polar, antipolar and tetragonal crystals' r²SCAN+rVV10 energies over the monoclinic's within 2.1 meV per cation of VASP's, and within 3.5%."], "doubts": ["Some of these results are doubtful; see the notes after them."], "thickness_at_the_crystal's_density_nm": 1.5, "r²SCAN+rVV10_phase": "Of the 40 bonds that its middle has as cut, it has broken 0, and it has made 0 new. As vectors they lie 0.03 Å from the crystal's. The coordination there is 6.8. So it keeps its phase.", "energies": {"about": "The film's energy over that of its crystal and the gases, for the area of its two faces, so it's their mean. The cell takes up 4 H2O, as free molecules at 0 K.", "surface_energy_J_per_m2": {"r²SCAN+rVV10": -0.138, "r²SCAN": -0.183, "PBEsol": -0.198, "LDA": -0.496, "one-shot HSE06": -0.066, "HSE06": -0.071}, "the_compound's_usual_phase": "monoclinic (P2₁/c)", "the_film's_energy_over_that_phase's_crystal_and_the_gases_meV_per_cation": {"r²SCAN+rVV10": 7.0, "r²SCAN": 11.5, "PBEsol": 5.7, "LDA": -87.2, "one-shot HSE06": 53.7, "HSE06": 52.9}, "its_own_crystal's_part_of_that_meV_per_cation": {"r²SCAN+rVV10": 44.8, "r²SCAN": 61.7, "PBEsol": 60.0, "LDA": 48.6, "one-shot HSE06": 71.9, "HSE06": 72.4}, "coverage": "7.60 × (H2O taken up) per nm²", "energy_of_the_change_from_the_bare_film_eV": {"for": "each (H2O taken up)", "r²SCAN+rVV10": -2.027, "r²SCAN": -1.859, "PBEsol": -1.736, "LDA": -2.158, "one-shot HSE06": -1.643, "HSE06": -1.642, "methods_agree_on_the_sign": "yes"}}, "r²SCAN+rVV10_stress": {"about": "The film's stress beyond its crystal's, as the mean of its two faces. It's positive where a face would shrink, and x is along the cell's first axis.", "surface_stress_N_per_m": {"xx": -1.36, "yy": -1.7, "xy": 0.0}}, "r²SCAN+rVV10_polarisation": {"cations'_mean_shift_against_the_anions_along_x_y_and_the_normal_A": {"in_the_crystal": [-0.287, 0.0, 0.0], "in_the_film's_middle": [-0.298, 0.0, 0.0]}, "about_that_shift": "The film's is the crystal's, plus the mean change in each middle cation's offset from the centre of the 8 anions that are its nearest in the unstrained crystal.", "that_shift_in_the_middle_along_the_crystal's_as_percent_of_it": 104}, "levels_eV": {"the_top's_vacuum_over_the_bottom's": {"r²SCAN+rVV10": 0.0, "r²SCAN": 0.0, "PBEsol": 0.0, "LDA": 0.0, "HSE06": 0.0}, "about_the_edges": "Against the vacuum beside each face. The film's own edges are its last filled and first empty levels, wherever in the film they lie. The crystal's edges are those of the bulk, placed by the mean potential at the middle layers' cations, so they leave out surface states and confinement.", "the_film's_own_edges": {"r²SCAN+rVV10": {"top": {"ionisation_energy": 7.27, "electron_affinity": 2.23}, "bottom": {"ionisation_energy": 7.27, "electron_affinity": 2.23}, "gap": 5.04}, "one-shot HSE06": {"top": {"ionisation_energy": 8.11, "electron_affinity": 1.73}, "bottom": {"ionisation_energy": 8.11, "electron_affinity": 1.73}, "gap": 6.38}, "HSE06": {"top": {"ionisation_energy": 8.1, "electron_affinity": 1.86}, "bottom": {"ionisation_energy": 8.11, "electron_affinity": 1.86}, "gap": 6.25}}, "the_crystal's_edges": {"r²SCAN+rVV10": {"top": {"ionisation_energy": 7.26, "electron_affinity": 2.25}, "bottom": {"ionisation_energy": 7.27, "electron_affinity": 2.26}, "gap": 5.01}, "one-shot HSE06": {"top": {"ionisation_energy": 8.02, "electron_affinity": 1.74}, "bottom": {"ionisation_energy": 8.02, "electron_affinity": 1.75}, "gap": 6.27}, "HSE06": {"top": {"ionisation_energy": 8.05, "electron_affinity": 1.87}, "bottom": {"ionisation_energy": 8.06, "electron_affinity": 1.88}, "gap": 6.18}}, "change_in_the_crystal's_ionisation_energy_from_the_bare_film_as_the_faces'_mean": {"r²SCAN+rVV10": -0.59, "one-shot HSE06": -0.59, "HSE06": -0.54, "methods_agree_on_the_sign": "yes"}}, "r²SCAN+rVV10_structure": {"about": "Coordinations are Hoppe's effective ones, with their weighted bond lengths. An anion's charge is Bader's, with its hydrogens'. A face's anions are those down to 1.2 Å under its outer layer of cations.", "space_group_within_0.05_A": "Pca2_1", "its_cut_leaves_two_like_faces": true, "the_crystal": {"coordination": 6.8, "bond_A": 2.131, "bader_charge_e": 2.66, "anions": ["4 O on 3 cations at 2.10 Å, -1.32 e", "4 O on 4 cations at 2.17 Å, -1.34 e"]}, "layers_of_cations_from_the_top": {"coordination": [6.8, 6.8, 6.8, 6.8, 6.8, 6.8], "bond_A": [2.119, 2.132, 2.132, 2.132, 2.132, 2.119], "bader_charge_e": [2.66, 2.66, 2.66, 2.66, 2.66, 2.66]}, "spacings_between_them_A": [2.299, 2.686, 2.322, 2.686, 2.299], "their_changes_from_the_crystal's_percent": [-1.3, 0.0, -0.3, 0.0, -1.3], "each_face's_anions_and_any_foreign_ones_inside": {"top": ["2 O on 4 cations at 2.16 Å, -1.33 e", "2 OH on 1 cation at 1.99 Å, -0.66 e", "2 OH on 2 cations at 2.14 Å, -0.67 e"], "bottom": ["2 O on 4 cations at 2.16 Å, -1.33 e", "2 OH on 1 cation at 1.99 Å, -0.66 e", "2 OH on 2 cations at 2.14 Å, -0.67 e"]}, "cell_A": [[5.038, 0.0, 0.0], [0.0, 5.225, 0.0], [0.0, 0.0, 30.4]], "fractional_positions": {"H": "0.9524 0.1960 0.7698; 0.4527 0.3066 0.7698; 0.8190 0.5860 0.7611; 0.3187 0.9174 0.7610; 0.3189 0.4171 0.2389; 0.8192 0.0861 0.2389; 0.9526 0.6961 0.2302; 0.4527 0.8066 0.2302", "O": "0.2807 0.3783 0.7618; 0.7806 0.1240 0.7618; 0.8474 0.6218 0.7304; 0.3473 0.8808 0.7304; 0.9891 0.2371 0.6718; 0.4891 0.2655 0.6718; 0.4840 0.7439 0.6572; 0.9840 0.7586 0.6572; 0.6115 0.1289 0.5951; 0.1114 0.3735 0.5951; 0.1120 0.8730 0.5697; 0.6120 0.6294 0.5697; 0.4926 0.2641 0.5070; 0.9926 0.2383 0.5070; 0.9926 0.7383 0.4930; 0.4926 0.7641 0.4930; 0.6121 0.1294 0.4303; 0.1121 0.3731 0.4303; 0.1115 0.8736 0.4048; 0.6115 0.6289 0.4048; 0.9841 0.2587 0.3428; 0.4841 0.2439 0.3428; 0.4891 0.7655 0.3282; 0.9891 0.7371 0.3282; 0.3474 0.3808 0.2696; 0.8475 0.1218 0.2696; 0.2808 0.8783 0.2382; 0.7808 0.6240 0.2382", "Hf": "0.2310 0.5288 0.7022; 0.7310 0.9736 0.7022; 0.7409 0.4694 0.6265; 0.2409 0.0331 0.6265; 0.7430 0.9681 0.5382; 0.2430 0.5343 0.5382; 0.2430 0.0344 0.4618; 0.7430 0.4681 0.4618; 0.2409 0.5332 0.3735; 0.7409 0.9695 0.3734; 0.7311 0.4737 0.2978; 0.2311 0.0289 0.2978"}}, "notes_on_the_results": {"doubts": ["The bare film that its change counts from is only metastable, 0.44 J/m² over one that has left the phase, in r²SCAN+rVV10."]}, "run_times": ["a crystal's r²SCAN+rVV10 relaxation in VASP, with steps from PET-MAD (12 atoms): 430 s on 8 vCPUs (AMD EPYC).", "a search of the faces with the learned potential PET-MAD, 7 runs (36 to 48 atoms): 121 to 420 s each on 16 vCPUs (AMD EPYC, Intel Xeon).", "a film's r²SCAN+rVV10 relaxation in VASP, with steps from PET-MAD, 17 runs (36 to 48 atoms): 213 to 769 s each on 16 vCPUs (AMD EPYC, Intel Xeon).", "relaxations with the learned potential PET-MAD, 12 runs (36 to 48 atoms): 19 to 92 s each on 8 vCPUs (AMD EPYC, Intel Xeon).", "a film's single points in VASP, in r²SCAN+rVV10, r²SCAN, PBEsol and the LDA, with Bader's charges by critic2, 2 runs (36 to 48 atoms): 494 to 696 s each on 16 vCPUs (AMD EPYC).", "a film's one-shot HSE06 single point in VASP, after one in r²SCAN+rVV10, 2 runs (36 to 48 atoms): 320 to 344 s each on 16 vCPUs (AMD EPYC, Intel Xeon).", "a film's HSE06 single point in VASP, after one in r²SCAN+rVV10, 2 runs (36 to 48 atoms): 1,395 to 2,298 s each on 32 vCPUs (Intel Xeon).", "a crystal's single points in VASP, in r²SCAN+rVV10, r²SCAN, PBEsol and the LDA, with Bader's charges by critic2, 2 runs (12 atoms): 212 to 257 s each on 8 vCPUs (AMD EPYC).", "a crystal's one-shot HSE06 single point in VASP, after one in r²SCAN+rVV10, 3 runs (12 atoms): 124 to 157 s each on 8 vCPUs (AMD EPYC).", "a crystal's HSE06 single point in VASP, after one in r²SCAN+rVV10 (12 atoms): 361 s on 16 vCPUs (AMD EPYC).", "a crystal's HSE06 single point in VASP, after one in r²SCAN+rVV10, 2 runs (12 atoms): 583 to 599 s each on 32 vCPUs (AMD EPYC).", "a crystal's r²SCAN+rVV10 relaxation in VASP, with steps from PET-MAD (12 atoms): 473 s on 16 vCPUs (AMD EPYC).", "a crystal's single points in VASP, in r²SCAN+rVV10, r²SCAN, PBEsol and the LDA, with Bader's charges by critic2 (12 atoms): 176 s on 16 vCPUs (AMD EPYC).", "a film's r²SCAN+rVV10 single point in VASP, as a triplet (36 atoms): 1,358 s on 16 vCPUs (AMD EPYC).", "a molecule's r²SCAN+rVV10 relaxation in VASP, and its single points in the other functionals (3 atoms): 457 s on 16 vCPUs (AMD EPYC)."]}